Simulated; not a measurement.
{"formula": "K2ZnH4", "space_group": "Pnma", "property": "band gap", "method": {"name": "HSE06, without phonons or spin–orbit coupling, but for the values that name the coupling", "program": "dft"}, "notes": ["HSE06's band edges were sought on its k-mesh, at points where the ground state's bands lie at or near their edges, and where its own levels pointed to a narrower gap. So a place that symmetry doesn't fix is usually taken from those bands, and is only rough.", "Coordinates of k are in the reciprocal axes of the conventional cell."], "structure": {"cell": {"a": 7.74, "b": 5.769, "c": 10.156}, "sites": [["K", "4c", 0.0159, 0.25, 0.186], ["K", "4c", 0.3411, 0.25, 0.9064], ["Zn", "4c", 0.2621, 0.25, 0.5813], ["H", "4c", 0.194, 0.25, 0.4276], ["H", "4c", 0.4729, 0.25, 0.5906], ["H", "8d", 0.1842, 0.0181, 0.6534]], "relaxed_in": "r²SCAN", "starting_structure": "a calculated one from the Materials Project"}, "values": {"band_gap_eV": 5.26, "gap_type": "indirect", "valence_top_at": "near k = (0, 0.2, 0)", "conduction_bottom_at": "near k = (0, 0.37, 0)", "least_direct_gap_eV": 5.31, "least_direct_gap_at": "near k = (0, 0.33, 0)", "band_gap_with_spin_orbit_eV": 5.26}, "ground_state": {"method": "r²SCAN", "program": "dft", "energy_above_hull_meV_per_atom": 0, "band_gap_eV": 4.65, "magnetic_order": "none"}, "notes_on_the_results": {"notes": ["At their nearest, the two edges' k-points lie 0.18 Å⁻¹ apart.", "Spin–orbit coupling doesn't change the gap in r²SCAN on this structure, and so is taken not to change HSE06's."], "on_the_method": {"known_error": "In our tests on crystals other than halides to which it gave 4 to 6 eV, HSE06 missed 14 measured band gaps by 0.4 eV on average, nearly always too narrow, and 28 edges of absorption by as much, either way."}}, "run_times": {"this_property": ["HSE06 single point with band energies (28 atoms, 18 k-points, bands at 10 k-points): 23 s on 16 vCPUs (AMD EPYC).", "r²SCAN+SOC single point with band energies (28 atoms, 24 k-points, with a search for the band edges over many further k-points): 25 s on 16 vCPUs (AMD EPYC).", "Together these used 13 vCPU-minutes.", "Of these, the runs added for a study of the band edges with spin–orbit coupling (methods run: r²SCAN+SOC) used 6.7 vCPU-minutes.", "A calculation may also rest on runs that weren't added for it."]}}